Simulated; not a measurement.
{"formula": "K2Ca6Si4O15", "space_group": "P2/c", "property": "point defect", "of": {"defect": "N on O's site", "site": ["O", "2e", 0, 0.2574, 0.25]}, "method": {"name": "HSE06 supercell at one k-point, with the atoms held where r²SCAN left them after a search in PBEsol, and corrected for its size, with a higher spin's energy counted from its closed shell's by a second code", "program": "VASP 6.6.1, with our DFT code for the band gap and the permittivities, our DFT code for the energy of a higher spin against its closed shell, and pydefect 0.10.1 for the correction", "known_error": "Only two deep acceptors' levels were checked, which were 0.06 and 0.13 eV deeper than measured. None of those checks against measurement had a state whose energy was counted from its closed shell's by a second code, as one is here."}, "notes": ["The remaining notes are on the crystal's structure and ground state.", "The gap in r²SCAN is typically 20 to 30% too narrow, by our tests."], "caution": "Some of these results are doubtful; see the notes after them.", "structure": {"cell": {"a": 7.381, "b": 5.544, "c": 17.156, "beta": 90.33}, "sites": [["K", "4g", 0.0265, 0.2474, 0.417], ["Ca", "2e", 0, 0.7034, 0.25], ["Ca", "2f", 0.5, 0.6505, 0.25], ["Ca", "4g", 0.2455, 0.261, 0.5909], ["Ca", "4g", 0.4898, 0.2342, 0.4194], ["Si", "4g", 0.2241, 0.2114, 0.2369], ["Si", "4g", 0.2673, 0.2492, 0.9341], ["O", "2e", 0, 0.2574, 0.25], ["O", "4g", 0.0726, 0.252, 0.8876], ["O", "4g", 0.2464, 0.072, 0.7156], ["O", "4g", 0.2751, 0.0256, 0.9979], ["O", "4g", 0.2732, 0.3903, 0.1646], ["O", "4g", 0.2935, 0.4937, 0.9867], ["O", "4g", 0.3224, 0.3141, 0.3129], ["O", "4g", 0.4473, 0.2075, 0.8806]], "relaxed_in": "r²SCAN", "starting_structure": "a calculated one from the Open Quantum Materials Database"}, "values": {"host_band_gap_eV": 6.66, "stable_charges": null, "transition_levels": [{"charges": "+1/0", "above_valence_band_eV": null, "below_conduction_band_eV": null}, {"charges": "0/-1", "above_valence_band_eV": 2.13, "below_conduction_band_eV": 4.52}]}, "ground_state": {"method": "r²SCAN", "program": "our DFT code", "energy_above_hull_meV_per_atom": 0, "magnetic_order": "none"}, "notes_on_the_results": {"notes": ["Charges from +1 to −1 were calculated, in a supercell of 108 atoms whose images lie 9.2 Å apart. There, at one mean-value k-point, away from Γ, VASP relaxed eleven defect structures with PBEsol, and then, with r²SCAN, the best at each charge that the defect held. A relaxation stops, often at its first step in the second functional, once it is predicted to gain under 4 meV more in the first or 8 meV in the second, and that gain is counted. One that runs out of steps may have up to 50 meV left. The size correction (after Kumagai and Oba) uses a static permittivity of 8.8 to 10.5 by axis. Of three sites it is on the one that is lowest at a charge of −1, by 1.16 and 1.30 eV in PBEsol. Its other charges were started only there, and on another site its levels may differ. Of the eight sites that O has, only three were calculated.", "VASP then ran HSE06 on three of the defect's structures and on the perfect cell, with the atoms held. Those are the states that were stable in r²SCAN or might become so, and the hybrid hasn't tested any other charge. The valence-band top is the perfect cell's highest level, moved by r²SCAN's step from its k-point to the true top, and the gap of 6.7 eV is HSE06's by our DFT code.", "The level (0/−1) lies 2.13 eV above the valence-band top and 4.52 eV below the conduction-band bottom.", "At a charge of −1, it has 2 Si at 1.68 Å and 1 Ca at 2.51 Å, where O had 2 Si at 1.69 Å and 1 Ca at 2.47 Å. At a charge of 0, with one unpaired electron and 67% of the atoms' spin on one N, it has 2 Si at 1.74 Å and 1 Ca at 2.49 Å, where O had 2 Si at 1.69 Å and 1 Ca at 2.47 Å. At a charge of +1, with two unpaired electrons and 59% of the atoms' spin on one N, it has 2 Si at 1.76 Å, where O had 2 Si at 1.69 Å and 1 Ca at 2.47 Å (of which 1 Ca is now 2.70 Å away).", "Where a closed shell's last filled and first empty orbitals lay close in energy and were at least partly localised, our DFT code relaxed it in r²SCAN both without spin and as a triplet. For the charge of +1, where they lay 0.04 eV apart, the triplet was then relaxed in VASP too, and there it lies 0.35 eV lower than the closed shell, and so takes its place. Our DFT code then ran HSE06 on both spins, each held at its own structure in r²SCAN. The higher spin's energy is VASP's for the closed shell plus our DFT code's difference, and its atoms' spins are our DFT code's, by Hirshfeld's partition. In HSE06 the triplet at +1 is 0.80 eV lower than the closed shell, and takes its place. No state with opposed spins and no net moment was sought.", "At a charge of +1, HSE06 leaves a force of 0.9 eV/Å, net of any in the perfect cell, on an atom, so that state might gain up to some tenths of an eV by relaxing.", "Each charge's spin was chosen at a k-point that splits degenerate levels, and in PBEsol unless another came close there or a triplet was run as above, so a higher one may be the true one. Only the nearest neighbours are listed, so longer bonds may be left out.", "In the study in r²SCAN, the last hole at a charge of +1 is bound hardly more deeply, if at all, than one that traps itself in the perfect crystal, which gains 0.96 eV with its self-interaction avoided. So it may belong or pass to the host, and that charge may not be stable. HSE06 often makes so wide a gap too narrow, by a few tenths of an eV or, in the widest, by over 2 eV, so levels may lie further from one edge or both than is given, and one just inside the true gap may be missed.", "With two or more holes, this defect may have a lower structure than the search found, since the atoms around it can then bond or move in more ways than were tried. So the values that this is likeliest to change aren't given, and the others are for the structures that were found."]}, "run_times": {"this_property": ["Our DFT code, r²SCAN single point (54 atoms, 12 k-points): 25 s on 4 vCPUs (AMD EPYC).", "Our DFT code, HSE06 single point with band energies (54 atoms, 8 k-points, bands at 3 k-points): 7.2 min on 16 vCPUs (AMD EPYC).", "Our DFT code, r²SCAN single point with band energies (54 atoms, 24 k-points, bands at 4 k-points): 17 s on 16 vCPUs (AMD EPYC).", "Our DFT code, r²SCAN DFPT Γ-point phonons, permittivity and Born charges with their ground state (54 atoms, 12 k-points, further k-points of its own for the field's response): 3.1 min on 16 vCPUs (AMD EPYC).", "pydefect, finite-size charge corrections, 15 runs: 2 to 4 s each on 4 vCPUs, summing to 42 s.", "Our DFT code, r²SCAN relaxation of a supercell's atoms, to compare its spins, 2 runs (108 atoms, 1 k-point): 6.5 min (3 steps) and 23 min (spin-polarised, 6 steps) on 4 vCPUs (Intel Xeon).", "Our DFT code, HSE06 single point of a supercell, to compare its spins, 2 runs (108 atoms, 1 k-point): 18 min and 33 min (spin-polarised) on 4 vCPUs (Intel Xeon).", "Its runs, timed or not, include those on the perfect crystal, and the semilocal search for the defect's structures."]}}